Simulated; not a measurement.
{"property": "hyperfine couplings of a paramagnetic defect, as ESR and ENDOR would see them", "host": "cubic BN", "formula": "BN", "defect": "Be on a site of B next to a vacancy of N", "symbol": "Be_B–v_N", "charge": 1, "spin_S": "1/2", "method": "Every coupling is calculated by DFT, and not measured, in the plane-wave PAW program VASP 6.6.1 (a patched build), with the tensors as in Szász, Hornos, Marsman and Gali (Phys. Rev. B 88, 075202). Each is under its method's name: the screened hybrid HSE06; DD-PBE0, an unscreened hybrid with a share of 1/ε∞ = 0.224 of exact exchange (with ε∞ from r²SCAN in our DFT code); the meta-GGA r²SCAN; or the GGA PBEsol. With less exact exchange a trapped carrier tends to spread further. The cell has 216 sites, on r²SCAN's lattice from our DFT code, with the Γ point alone, a cutoff of 400 eV and the PAW files B, Be_sv and N. The starting structure and the spin came from an earlier search over sites, shapes and spins, in r²SCAN and HSE06 in our DFT code. HSE06 relaxed it at that spin, aiming at forces under 0.05 eV/Å. Each method was then made self-consistent at that one structure and spin, from HSE06's orbitals. The contact term includes VASP's perturbative term for the core's polarisation at B and N, which VASP finds with a GGA's potential in every method. The calculation is scalar-relativistic, with no spin–orbit coupling, and so has no g shift and no orbital term. It has no vibrations either. Nuclear spins, moments and abundances are from EasySpin's table, after Stone (IAEA INDC(NDS)-0658 and 0650).", "lab_check": "For nuclei other than transition-metal guests' own, the method passed its check against 73 measured couplings of 45 centres: HSE06's median error in a coupling's size was 7%, with 65 within 30%. DD-PBE0's was 7%, r²SCAN's 10% and PBEsol's 19%. HSE06's median error in 16 measured quadrupole couplings' sizes was 8%, and 58 of 71 centres had the point group of their source's model. Signs weren't checked, and many of the measured values were read from abstracts or from others' tables. Another 8 measured centres have no finished calculation.", "known_error": "In tests in HSE06 on a few centres, the largest coupling of the atom with the most spin changed by up to 7% in a cell twice as large (5 centres, in SiC, AlN, Si₃N₄ and HfO₂), by up to 3% with a higher cutoff and finer grids (9 centres), and by under 1% when relaxed further (10). In the first two of those tests, weaker couplings changed by up to 11% and 6%. All of those were at the Γ point. For five more centres in smaller cells of InGaZnO₄, In₂O₃ and ZnO, three of them at a mean-value point, the higher cutoff and finer grids changed none by over 4%. In narrower gaps the spin reaches further, and the errors are larger: for Se⁺ in Si, in PBEsol, 512 sites on a mesh changed the nearest Si's coupling by about 20%, and a weaker one by over a factor of two. Each PAW file was tested on a few small radicals or free ions, against all-electron X2C in PySCF in the same functional, with the coupling's operator by our own code. Each isotope below has VASP's error in a for the worst test with s-like spin, and for the worst with pure p or d spin, whose a comes from polarisation alone, where there was such a test. Those errors are percentages of the all-electron HSE06 value, and a positive one lies on the side away from zero. With p or d spin, much of r²SCAN's and PBEsol's difference from HSE06 in a is this error in the core's treatment, so b and the atoms' spins compare the functionals more fairly. The field gradients weren't tested in that way. Quadrupole couplings of B, Zn, Ga, Ge and In may be somewhat off. Searching 61 defects again, with three times the random moves, found a lower state at 7 of their 183 stable charges (4%).", "definitions": "Couplings are for H = S·A·I, with the state's whole spin S, and include the sign of the isotope's magnetic moment. The isotropic part a is the contact term. The axial part b is half of the dipolar principal value of largest size, so an axial tensor has a + 2b along its axis and a − b across it. At g = 2, 28.0 MHz splits a line by 1 mT. Vzz is the electric field gradient's principal value of largest size, and η is |Vxx − Vyy|/|Vzz|. In the methods other than HSE06, b and Vzz are from the principal values whose axes lie nearest to HSE06's. An atom's spin is the net spin, in electrons, of all the space that is nearer to it than to any other atom, so a vacancy's is shared among its neighbours. The parts by angular momentum are those within its PAW sphere, which misses much of a diffuse orbital and can take in some of a neighbour's. Places are in Å from the defect's middle. They and the axes are in the Cartesian frame of the primitive cell below. A small v is a vacancy.", "notes": ["The quadrupole coupling of Be may be somewhat too large, through its PAW file.", "In r²SCAN the a of Be is a little rough. "], "structure_in_HSE06": {"in_words": "One Be lies on a 4-fold site of B, with 3 N at 1.60 Å. A 4-fold site of N is empty, 1.71 Å from the Be.", "atoms_as_element_x_y_z_spin": ["Be 0.49 0.49 -0.49 0.12", "N -0.55 1.35 -1.35 0.01", "N 1.35 1.35 0.55 0.01", "N 1.35 -0.55 -1.35 0.01", "B -1.52 0.55 1.52 0.20", "B 0.55 -1.52 1.53 0.20", "B -1.53 -1.53 -0.55 0.20"]}, "spin_on_all_atoms_by_element": {"HSE06": {"B": 0.69, "Be": 0.12, "N": 0.19}, "DD-PBE0": {"B": 0.69, "Be": 0.12, "N": 0.19}, "r²SCAN": {"B": 0.69, "Be": 0.11, "N": 0.2}, "PBEsol": {"B": 0.67, "Be": 0.11, "N": 0.22}}, "isotopes": {"⁹Be": {"I": "3/2", "γ/2π_MHz/T": -5.983, "Q_barn": 0.0529, "natural_abundance_percent": 100.0, "tests_on_radicals": {"with s-like spin": {"all_electron_a_in_HSE06_MHz": -180, "VASP's_error_percent": {"HSE06": 0, "r²SCAN": -8, "PBEsol": 1}}, "VASP's_error_in_b_in_HSE06_percent": -4}}, "¹¹B": {"I": "3/2", "γ/2π_MHz/T": 13.663, "Q_barn": 0.04059, "natural_abundance_percent": 80.1, "tests_on_radicals": {"with s-like spin": {"all_electron_a_in_HSE06_MHz": 375, "VASP's_error_percent": {"HSE06": 1, "r²SCAN": 2, "PBEsol": 4}}, "with pure p spin": {"all_electron_a_in_HSE06_MHz": -22.0, "VASP's_error_percent": {"HSE06": 99, "r²SCAN": -81, "PBEsol": 5}}, "VASP's_error_in_b_in_HSE06_percent": 2}}, "¹⁴N": {"I": "1", "γ/2π_MHz/T": 3.078, "Q_barn": 0.02044, "natural_abundance_percent": 99.632, "tests_on_radicals": {"with s-like spin": {"all_electron_a_in_HSE06_MHz": 127, "VASP's_error_percent": {"HSE06": 2, "r²SCAN": 13, "PBEsol": 5}}, "with pure p spin": {"all_electron_a_in_HSE06_MHz": 26.2, "VASP's_error_percent": {"HSE06": 6, "r²SCAN": 67, "PBEsol": 22}}, "VASP's_error_in_b_in_HSE06_percent": 3}}}, "about_the_shells": "No symmetry was imposed on the runs. The approximate point group has those of the crystal's operations that keep the nearby atoms within 0.07 Å (0.2 Å in a flexible network, if its bonds match), and the main spins and their couplings within 15%, in HSE06 or on a mesh if one was run. Spins and tensors are averaged over it, since the supercell and its k-point often have less symmetry than the defect. Where they split like nuclei by more than that, the group found is too low. A shell is the nuclei of one element that lie about as far from the defect's middle and whose principal values match within about 5% of the largest, by symmetry or by chance. Its values are their mean, and its place, neighbours and axis are those of one of them. Only the defect's own atoms, those with the most spin and the most strongly coupled are given, and none that lies nearly as close to the defect's image in the next cell. The values are for one frozen structure, whose spin can be gathered on fewer atoms than ESR finds. A real centre that hops or tunnels between like distortions shows their average, and one on another of the host's sites may differ.", "approximate_point_group": "C3v", "shells": [{"nucleus": "⁹Be", "count": 1, "role": "the defect's own", "place_Å": "0.49 0.49 -0.49", "from_the_nearest_atom_with_the_most_spin_Å": 2.85, "neighbours": "3 N at 1.60 Å", "spin_on_each_atom": {"HSE06": 0.119, "DD-PBE0": 0.118, "r²SCAN": 0.111, "PBEsol": 0.112}, "spin_in_its_sphere_in_HSE06": {"s": 0.002, "p": 0.031}, "isotropic_a_MHz": {"HSE06": -2.1, "DD-PBE0": -2.01, "r²SCAN": 0.0, "PBEsol": -2.28}, "axial_b_MHz": {"HSE06": -1.61, "DD-PBE0": -1.61, "r²SCAN": -1.53, "PBEsol": -1.54}, "principal_values_in_HSE06_MHz": [-5.32, -0.48, -0.48], "axis_of_b_in_HSE06": "0.58 0.58 -0.58", "quadrupole_coupling_eQVzz/h_MHz": {"HSE06": 2.3, "DD-PBE0": 2.29, "r²SCAN": 2.22, "PBEsol": 2.24}, "η_in_HSE06": 0.0}, {"nucleus": "¹¹B", "count": 3, "role": "the one with the most spin in HSE06", "place_Å": "-1.52 0.55 1.52", "neighbours": "3 N at 1.49 Å", "spin_on_each_atom": {"HSE06": 0.197, "DD-PBE0": 0.196, "r²SCAN": 0.196, "PBEsol": 0.185}, "spin_in_its_sphere_in_HSE06": {"s": 0.006, "p": 0.075}, "isotropic_a_MHz": {"HSE06": 14.7, "DD-PBE0": 14.9, "r²SCAN": 26.1, "PBEsol": 14.1}, "core's_part_of_a_in_HSE06_MHz": -13.4, "axial_b_MHz": {"HSE06": 11.1, "DD-PBE0": 11.1, "r²SCAN": 11.4, "PBEsol": 10.9}, "principal_values_in_HSE06_MHz": [36.8, 3.73, 3.61], "axis_of_b_in_HSE06": "-0.58 0.58 0.58", "quadrupole_coupling_eQVzz/h_MHz": {"HSE06": 3.48, "DD-PBE0": 3.47, "r²SCAN": 3.38, "PBEsol": 3.17}, "η_in_HSE06": 0.03}, {"nucleus": "¹¹B", "count": 6, "place_Å": "-3.22 -1.41 -2.24", "from_the_nearest_atom_with_the_most_spin_Å": 2.4, "neighbours": "4 N at 1.55 to 1.60 Å", "spin_on_each_atom": {"HSE06": 0.006, "DD-PBE0": 0.006, "r²SCAN": 0.007, "PBEsol": 0.007}, "spin_in_its_sphere_in_HSE06": {"s": 0.001, "p": 0.004}, "isotropic_a_MHz": {"HSE06": 4.98, "DD-PBE0": 4.98, "r²SCAN": 5.61, "PBEsol": 4.76}, "core's_part_of_a_in_HSE06_MHz": -0.54, "axial_b_MHz": {"HSE06": 0.87, "DD-PBE0": 0.87, "r²SCAN": 0.91, "PBEsol": 0.9}, "principal_values_in_HSE06_MHz": [6.71, 4.2, 4.01], "axis_of_b_in_HSE06": "0.57 0.56 0.60", "quadrupole_coupling_eQVzz/h_MHz": {"HSE06": 0.62, "DD-PBE0": 0.62, "r²SCAN": 0.63, "PBEsol": 0.6}, "η_in_HSE06": 0.27}, {"nucleus": "¹¹B", "count": 3, "place_Å": "-3.22 0.43 3.22", "from_the_nearest_atom_with_the_most_spin_Å": 2.4, "neighbours": "4 N at 1.55 to 1.61 Å", "spin_on_each_atom": {"HSE06": 0.006, "DD-PBE0": 0.006, "r²SCAN": 0.006, "PBEsol": 0.006}, "spin_in_its_sphere_in_HSE06": {"s": 0.001, "p": 0.003}, "isotropic_a_MHz": {"HSE06": 4.09, "DD-PBE0": 4.08, "r²SCAN": 4.55, "PBEsol": 3.84}, "core's_part_of_a_in_HSE06_MHz": -0.45, "axial_b_MHz": {"HSE06": 0.82, "DD-PBE0": 0.83, "r²SCAN": 0.86, "PBEsol": 0.83}, "principal_values_in_HSE06_MHz": [5.73, 3.35, 3.18], "axis_of_b_in_HSE06": "0.59 -0.55 -0.59", "quadrupole_coupling_eQVzz/h_MHz": {"HSE06": 0.71, "DD-PBE0": 0.71, "r²SCAN": 0.71, "PBEsol": 0.68}, "η_in_HSE06": 0.19}, {"nucleus": "¹¹B", "count": 3, "place_Å": "0.41 -3.21 -0.41", "from_the_nearest_atom_with_the_most_spin_Å": 2.57, "neighbours": "4 N at 1.55 to 1.57 Å", "spin_on_each_atom": {"HSE06": 0.004, "DD-PBE0": 0.004, "r²SCAN": 0.004, "PBEsol": 0.004}, "spin_in_its_sphere_in_HSE06": {"s": 0.001, "p": 0.002}, "isotropic_a_MHz": {"HSE06": 3.29, "DD-PBE0": 3.29, "r²SCAN": 3.76, "PBEsol": 3.22}, "core's_part_of_a_in_HSE06_MHz": -0.18, "axial_b_MHz": {"HSE06": 0.73, "DD-PBE0": 0.73, "r²SCAN": 0.75, "PBEsol": 0.68}, "principal_values_in_HSE06_MHz": [4.75, 2.56, 2.55], "axis_of_b_in_HSE06": "-0.20 0.96 0.20", "quadrupole_coupling_eQVzz/h_MHz": {"HSE06": 0.27, "DD-PBE0": 0.27, "r²SCAN": 0.27, "PBEsol": 0.25}, "η_in_HSE06": 1.0}, {"nucleus": "¹¹B", "count": 3, "place_Å": "-1.39 -1.39 3.21", "from_the_nearest_atom_with_the_most_spin_Å": 2.57, "neighbours": "4 N at 1.55 to 1.57 Å", "spin_on_each_atom": {"HSE06": 0.003, "DD-PBE0": 0.003, "r²SCAN": 0.003, "PBEsol": 0.003}, "spin_in_its_sphere_in_HSE06": {"s": 0.001, "p": 0.001}, "isotropic_a_MHz": {"HSE06": 2.58, "DD-PBE0": 2.58, "r²SCAN": 3.01, "PBEsol": 2.48}, "core's_part_of_a_in_HSE06_MHz": -0.16, "axial_b_MHz": {"HSE06": 0.74, "DD-PBE0": 0.73, "r²SCAN": 0.75, "PBEsol": 0.67}, "principal_values_in_HSE06_MHz": [4.05, 1.84, 1.84], "axis_of_b_in_HSE06": "-0.18 -0.18 0.97", "quadrupole_coupling_eQVzz/h_MHz": {"HSE06": 0.33, "DD-PBE0": 0.33, "r²SCAN": 0.33, "PBEsol": 0.31}, "η_in_HSE06": 0.93}, {"nucleus": "¹¹B", "count": 6, "place_Å": "2.23 -1.39 -0.43", "from_the_nearest_atom_with_the_most_spin_Å": 2.58, "neighbours": "4 N at 1.52 to 1.59 Å", "spin_on_each_atom": {"HSE06": 0.002, "DD-PBE0": 0.002, "r²SCAN": 0.001, "PBEsol": 0.002}, "spin_in_its_sphere_in_HSE06": {"p": 0.001}, "isotropic_a_MHz": {"HSE06": 1.14, "DD-PBE0": 1.14, "r²SCAN": 1.34, "PBEsol": 1.09}, "core's_part_of_a_in_HSE06_MHz": -0.08, "axial_b_MHz": {"HSE06": 0.62, "DD-PBE0": 0.62, "r²SCAN": 0.62, "PBEsol": 0.57}, "principal_values_in_HSE06_MHz": [2.38, 0.57, 0.46], "axis_of_b_in_HSE06": "0.94 -0.10 -0.33", "quadrupole_coupling_eQVzz/h_MHz": {"HSE06": 0.54, "DD-PBE0": 0.54, "r²SCAN": 0.55, "PBEsol": 0.51}, "η_in_HSE06": 0.88}, {"nucleus": "¹⁴N", "count": 3, "place_Å": "-2.29 -0.49 2.29", "from_the_nearest_atom_with_the_most_spin_Å": 1.49, "neighbours": "4 B at 1.49 to 1.61 Å", "spin_on_each_atom": {"HSE06": 0.017, "DD-PBE0": 0.017, "r²SCAN": 0.017, "PBEsol": 0.018}, "spin_in_its_sphere_in_HSE06": {"p": 0.009}, "isotropic_a_MHz": {"HSE06": 0.05, "DD-PBE0": 0.0, "r²SCAN": 0.94, "PBEsol": -0.53}, "core's_part_of_a_in_HSE06_MHz": -0.73, "axial_b_MHz": {"HSE06": 1.17, "DD-PBE0": 1.17, "r²SCAN": 1.28, "PBEsol": 1.18}, "principal_values_in_HSE06_MHz": [2.38, -1.2, -1.03], "axis_of_b_in_HSE06": "0.71 0.04 -0.71", "quadrupole_coupling_eQVzz/h_MHz": {"HSE06": -0.48, "DD-PBE0": -0.48, "r²SCAN": -0.49, "PBEsol": -0.47}, "η_in_HSE06": 0.39}], "agreement_between_methods": {"about": "Each is against HSE06. The overlap is 1 − Σ|s − s′|/Σ(|s| + |s′|) over all atoms, and is 1 where their spins are the same. The counts and the mean are over the shells above that have a principal value of 5 MHz or more in HSE06, and the mean is of the changes' sizes, in the principal value whose axis lies nearest to that of HSE06's largest. DD-PBE0 has nearly HSE06's share of exact exchange in this host, so their agreement is little test.", "DD-PBE0": {"overlap_of_the_atoms'_spins": 1.0, "shells_with_the_same_sign_of_a": "4 of 4", "same_strongest_shell": true, "mean_change_in_the_largest_principal_value_percent": 1}, "r²SCAN": {"overlap_of_the_atoms'_spins": 0.99, "shells_with_the_same_sign_of_a": "4 of 4", "same_strongest_shell": true, "mean_change_in_the_largest_principal_value_percent": 24}, "PBEsol": {"overlap_of_the_atoms'_spins": 0.96, "shells_with_the_same_sign_of_a": "4 of 4", "same_strongest_shell": true, "mean_change_in_the_largest_principal_value_percent": 2}}, "host_crystal": {"space_group": "F-43m", "primitive_cell_Å": ["1.8049 -1.8049 0.0000", "-1.8049 0.0000 -1.8049", "1.8049 1.8049 0.0000"], "supercell_matrix": [[-3, 0, 3], [-3, 0, -3], [-3, -6, -3]], "nearest_image_Å": 10.8}, "run_times": ["a rough start in PBEsol or PBEsol+U, an HSE06 relaxation, and the couplings in HSE06 and then in the three other methods, in VASP (215 atoms): 3,241 s on 16 vCPUs (AMD EPYC)."]}